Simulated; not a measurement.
{"formula": "BaCu(SeO3)2", "space_group": "C2/c", "property": "electronic permittivity and Born charges", "method": {"name": "HSE06 perturbation theory, with the ions held, on the structure from r²SCAN, in its magnetic order and averaged over that order's domains", "program": "dft", "known_error": "In our tests of HSE06 on 15 magnetic insulators, beside four in which it gave no value or didn't finish, the electronic permittivity was typically 6% from the measured one, and no crystal's mean error was much over 10%, except in two compounds of Eu, whose values were 20 and 51% too high."}, "notes": ["The indices and the reflectance, at normal incidence, hold well below the gap and above the vibrations, and the polarisability is by Clausius and Mossotti's relation. A single permittivity is a mean over directions, and the single index and the reflectance follow from the mean electronic permittivity. The principal indices are listed lowest first, and the birefringence is their spread.", "Tensors have x along a and y in the plane of a and b, and a Born tensor is that of the atom at its site's listed position, with a row for each direction of the field. An element's sites are numbered in the structure's order.", "The structure's stability wasn't tested in HSE06.", "The remaining notes are on the crystal's structure and ground state.", "r²SCAN can choose the wrong magnetic order, or give one to a crystal that really has none."], "caution": "The crystal's structure or ground state is in some doubt; see the notes after the results.", "structure": {"cell": {"a": 8.15, "b": 5.156, "c": 15.831, "beta": 90.69}, "sites": [["Ba", "4e", 0, 0.0232, 0.25], ["Cu", "4a", 0, 0, 0], ["Se", "8f", 0.1397, 0.4941, 0.4099], ["O", "8f", 0.0253, 0.2875, 0.0794], ["O", "8f", 0.0414, 0.2118, 0.9034], ["O", "8f", 0.1827, 0.4538, 0.3073]], "relaxed_in": "r²SCAN", "starting_structure": "a measured one from the Crystallography Open Database"}, "values": {"electronic_permittivity": 3.15, "refractive_index": 1.77, "principal_refractive_indices": [1.65, 1.805, 1.859], "birefringence": 0.209, "reflectance_below_the_gap": 0.078, "electronic_polarisability_Å3_per_formula_unit": 16.6, "electronic_permittivity_tensor": [[2.88, 0, -0.24], [0, 3.45, 0], [-0.24, 0, 3.1]], "born_charges_e": [{"site": "Ba", "mean": 2.75, "tensor": [[2.53, 0, -0.02], [0, 2.56, 0], [-0.15, 0, 3.17]]}, {"site": "Cu", "mean": 1.99, "tensor": [[1.18, 0.01, -0.38], [0.33, 2.74, -0.23], [-0.05, 0.02, 2.04]]}, {"site": "Se", "mean": 2.63, "tensor": [[2.24, 0.03, -0.71], [0.35, 3.3, 0], [-0.95, 0.17, 2.34]]}, {"site": "O1", "mean": -1.69, "tensor": [[-1.59, 0.65, 0.13], [1.14, -2.18, -0.23], [0.54, -0.42, -1.3]]}, {"site": "O2", "mean": -1.68, "tensor": [[-1.11, -0.55, 0.04], [-0.95, -2.56, 0], [0.23, 0.35, -1.38]]}, {"site": "O3", "mean": -1.62, "tensor": [[-1.38, -0.05, 0.74], [-0.11, -1.21, -0.26], [0.27, -0.23, -2.27]]}]}, "ground_state": {"method": "r²SCAN", "program": "dft", "energy_above_hull_meV_per_atom": 0, "magnetic_order": "antiferromagnetic"}, "notes_on_the_results": {"notes": ["The remaining notes are on the crystal's structure and ground state.", "Without a U, the gap in r²SCAN of a compound with moments on an open d shell can be several times too narrow."]}, "run_times": {"this_property": ["HSE06 single point (40 atoms, 8 k-points, spin-polarised): 56 s on 16 vCPUs (AMD EPYC).", "HSE06 DFPT permittivity and Born charges with their ground state (40 atoms, 8 k-points, spin-polarised): 39 min on 32 vCPUs (AMD EPYC).", "Together these used 21 vCPU-hours."]}}